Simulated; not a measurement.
{"formula": "Lu2Si2O7", "space_group": "C2/m", "property": "quasiparticle band gap", "method": {"name": "G₀W₀ from r²SCAN with the DFT code's correction for the incomplete basis and the self-energy's off-diagonal terms, without phonons or spin–orbit coupling, but for the values that name the coupling", "program": "The DFT code, with the basis correction and the off-diagonal terms from", "known_error": "In our tests on 3 compounds of Lu, G₀W₀ from r²SCAN with the basis correction and the self-energy's diagonal alone was 0.5 eV (8%) wider than the one measured band gap, of 5.79 eV. It lay from 0 to 0.12 eV below the 2 measured optical gaps, which excitons can lower, and differed from them by 4% in the median. Spin–orbit coupling was included in 2 of those tests. This record also has the off-diagonal terms, which usually narrow the gaps of Lu's oxides. With them and with spin–orbit coupling, in one compound of Lu, G₀W₀ from r²SCAN was 0.1 eV (1%) wider than the one measured band gap, of 5.79 eV."}, "notes": ["For the gap with spin–orbit coupling, each band edge is moved as the coupling moves it in r²SCAN.", "r²SCAN puts lutetium's filled 4f level too high, so the change that the coupling makes there may be far too large.", "Excitons absorb light below this gap: by some tens of meV in a covalent semiconductor, by up to several tenths of an eV in an oxide, and by 1 to 4 eV where molecular ions or separate groups, such as NO₂⁻ or VO₄³⁻, hold them."], "caution": "Some of these results are doubtful; see the notes after them.", "values": {"band_gap_eV": 7.62, "gap_type": "direct, or nearly so", "valence_top_at": "Γ", "conduction_bottom_at": "Γ", "least_direct_gap_eV": 7.62, "numerical_error_eV": 0.26, "quasiparticle_weight_at_valence_top": 0.8, "quasiparticle_weight_at_conduction_bottom": 0.86, "gap_between_the_same_states_in_r²SCAN_eV": 5.31, "gap_between_the_same_states_with_bare_exchange_eV": 15.6, "band_gap_with_spin_orbit_eV": 7.54, "least_direct_gap_with_spin_orbit_eV": 7.54}, "measured": ["Measured: optical gap 7.15 eV (10 K, exciton peak in synchrotron VUV luminescence excitation)."], "structure": {"cell": {"a": 6.758, "b": 8.83, "c": 4.727, "beta": 102.08}, "sites": [["Lu", "4g", 0, 0.3075, 0], ["Si", "4i", 0.22, 0, 0.4114], ["O", "2c", 0, 0, 0.5], ["O", "4i", 0.3846, 0, 0.7154], ["O", "8j", 0.2362, 0.1516, 0.2197]], "relaxed_in": "r²SCAN", "starting_structure": "a measured one from the Crystallography Open Database"}, "ground_state": {"method": "r²SCAN", "program": "dft", "energy_above_hull_meV_per_atom": 0, "band_gap_eV": 5.31, "magnetic_order": "none"}, "notes_on_the_results": {"notes": ["Other k-points, in another valley or along a flat band, lie so near an edge in energy that whether the gap is direct is too close to tell.", "On 36 k-points, with the screening and the empty bands cut off at 100 eV, G₀W₀'s gap is an unconverged 7.15 eV between the two states that form the edges with the basis correction, but before the bands mix. Extrapolating the mesh, from 16 and 36 points, changes that by −0.01 eV. The DFT code's own correction for the incomplete basis, taken from two further runs on that finer mesh, one without it and one with it and with the program's own choice of bands and screening cutoff, changes it by +0.64 eV. The self-energy's off-diagonal terms, which let the bands mix, are from one more run on that mesh, and change the gap by −0.16 eV. The numerical error is about ±0.26 eV, mostly from the basis. The basis's share of that error isn't measured for this crystal, but is taken as 40% of the correction, and at least 0.25 eV. That of the mixing isn't estimated, and is left out.", "Where r²SCAN mixes Lu's filled 4f levels into the valence top, the off-diagonal terms can undo part of that and raise the top, though no second code has checked by how much.", "The weights Z, the gaps between the same states and any remark on the bands' order are for the states before they mix.", "The compact f levels of Lu converge very slowly with the basis in GW, so where they form a band edge, the gap rests on the DFT code's correction for that basis, and may be off by a few tenths of an eV. Its accuracy isn't established for Lu, where the error may be larger.", "The quasiparticle equation is linearised, but for the off-diagonal terms' effect, which is the difference between its roots with and without them. The weights Z are from the runs without the basis correction.", "The DFT code gives the quasiparticle levels and their correction for the basis, and our own scripts extrapolate them in k-points and interpolate them onto a denser mesh of k-points."]}, "run_times": {"this_property": ["G₀W₀@r²SCAN quasiparticle energies with their ground state, 2 runs (11 atoms, 363 bands, 100 eV screening cutoff): 2.3 min (16 k-points) and 6.1 min (36 k-points) on 4 vCPUs (AMD EPYC).", "r²SCAN single point with band energies (11 atoms, 75 k-points, bands at 11 k-points): 5 s on 4 vCPUs (AMD EPYC).", "G₀W₀@r²SCAN quasiparticle energies without the basis correction, with their ground state (11 atoms, 36 k-points, 363 bands, 100 eV screening cutoff): 38 s on 4 vCPUs (Intel Xeon).", "G₀W₀@r²SCAN quasiparticle energies with the basis correction, with their ground state (11 atoms, 36 k-points, 264 bands, 101 eV screening cutoff): 60 s on 4 vCPUs (Intel Xeon).", "G₀W₀@r²SCAN quasiparticle energies with the basis correction and off-diagonal terms, with their ground state (11 atoms, 36 k-points, 264 bands, 101 eV screening cutoff): 1.9 min on 4 vCPUs (Intel Xeon).", "r²SCAN+SOC single point with band energies (11 atoms, 75 k-points, with a search for the band edges): 80 s on 16 vCPUs (Intel Xeon).", "Together these used 70 vCPU-minutes."]}}